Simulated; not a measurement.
{"formula": "CuClF", "space_group": "Pmmn", "property": "relaxed structure and formation energy", "method": {"name": "r²SCAN+rVV10", "program": "dft", "known_error": "On layered crystals in our tests, it missed measured formation enthalpies by 0.08 eV per atom and volumes by 1.9% on average; but in 131 F-rich crystals, r²SCAN+rVV10, mostly without a U, made every volume smaller than the measured one, by 6% on average. Its competing phases and elements may have used any of our builds. Put on one zero, their energies agreed within 0.13 meV per atom in nine of ten, but about one magnetic run in fifty ended in another state."}, "notes": ["A learned potential took the relaxation's first steps, and DFT finished it. No distortion of lower symmetry was looked for, except any that an order of spins or orbitals brings, so the crystal may be unstable against one.", "The hull is built from a list of measured and predicted phases of these elements, in the same method. Most of those were relaxed by a learned potential and then loosely by DFT, which in a few left the potential's cell as it was.", "In our tests the cohesive energies of 22 transition metals missed by 0.4 eV per atom on average, and a compound carries its elements' errors in proportion.", "The formation energy is relative to fcc Cu, Cl₂ molecules and F₂ molecules.", "Our list of phases has no other structure of this formula, so none was compared.", "Its gap is called direct or indirect in the zone of the magnetic cell, which is 4 times as large as the crystal's primitive cell and folds its bands.", "Without a U, the gap in r²SCAN+rVV10 of a compound with moments on an open d shell can be several times too narrow.", "r²SCAN+rVV10 can choose the wrong magnetic order, or give one to a crystal that really has none."], "caution": "Some of these results are doubtful; see the notes after them.", "values": {"formation_energy_eV_per_atom": -1.275, "energy_above_hull_meV_per_atom": 54, "cohesive_energy_eV_per_atom": 3.39, "band_gap_eV": 1.24, "gap_is_direct": false, "least_direct_gap_eV": 1.26, "density_g_per_cm3": 3.76, "volume_Å3_per_atom": 17.37, "magnetic_order": "antiferromagnetic", "kind_of_order_is_decided_in_this_method": true, "net_moment_μB_per_formula_unit": 0.0, "dimensions_of_bonding": 2, "is_polar": false, "nearest_neighbours_Å": {"Cu–F": 2.03, "Cu–Cl": 2.21}, "neighbours": {"Cu": "4 F (2 at 2.03 and 2 at 2.30 Å) and 2 Cl at 2.21 Å", "Cl": "2 Cu at 2.21 Å (90° apart)", "F": "4 Cu (2 at 2.03 and 2 at 2.30 Å, the nearest two 101° apart)"}, "shortest_distances_of_other_pairs_Å": {"Cu–Cu": 3.14}, "lowest_mixture_of_other_formulas": [{"formula": "CuCl2", "space_group": "C2/m", "share_of_atoms": 0.5, "formation_energy_eV_per_atom": -0.804, "structure_is_from": "the Materials Project"}, {"formula": "CuF2", "space_group": "P2_1/c", "share_of_atoms": 0.5, "formation_energy_eV_per_atom": -1.855, "structure_is_from": "the Materials Project"}], "energy_above_that_mixture_meV_per_atom": 54}, "structure": {"origin_choice": 2, "cell": {"a": 3.142, "b": 4.279, "c": 7.753}, "sites": [["Cu", "2a", 0.25, 0.25, 0.137], ["Cl", "2b", 0.25, 0.75, 0.662], ["F", "2b", 0.25, 0.75, 0.0289]], "relaxed_in": "r²SCAN+rVV10", "before_relaxation": {"source": "a calculated one from the Alexandria database", "space_group": "Pmmn", "origin_choice": 2, "cell": {"a": 3.168, "b": 4.526, "c": 7.926}, "sites": [["Cu", "2a", 0.25, 0.25, 0.1356], ["Cl", "2b", 0.25, 0.75, 0.6662], ["F", "2b", 0.25, 0.75, 0.028]]}}, "notes_on_the_results": {"notes": ["Through its 2 Cl and 4 F, Cu shares edges with 6 Cu, and corners with 2 Cu (Cu–F–Cu 137°).", "The strongest bonds, judged by their lengths, form layers, and the shortest contact between those is Cl–Cl at 3.65 Å.", "The relaxed crystal is itself among the listed phases, one from Alexandria.", "In its magnetic order, a distortion shifts atoms by up to 0.03 Å, which is averaged out in the structure that is given."]}, "run_times": {"relaxation_and_ground_state": ["The learned potential PET-MAD, first guess at the structure, which DFT may not use (6 atoms): 11 s on 4 vCPUs (Intel Xeon).", "r²SCAN+rVV10 single point, 14 runs: from 3 s (6 atoms, 120 k-points, light settings) to 22 s (12 atoms, 60 k-points, spin-polarised, light settings) on 4 vCPUs, summing to 2.5 min.", "r²SCAN+rVV10 single point (24 atoms, 32 k-points, spin-polarised, light settings): 6 s on 16 vCPUs (AMD EPYC).", "r²SCAN+rVV10 relaxation, 6 runs (spin-polarised): from 6 s (6 atoms, 378 k-points, 2 steps) to 25 s (24 atoms, 120 k-points, 2 steps) on 16 vCPUs, summing to 91 s.", "r²SCAN+rVV10 single point with band energies, 3 runs (24 atoms, 120 k-points, spin-polarised): from 30 s (bands at 27 k-points) to 44 s (bands at 17 k-points) on 16 vCPUs, summing to 1.9 min.", "Together these used 67 vCPU-minutes."]}}